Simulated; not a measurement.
{"formula": "F", "space_group": "Cmce", "property": "band gap", "method": {"name": "HSE06, without phonons or spin–orbit coupling, but for the values that name the coupling", "program": "dft", "known_error": "In our tests on crystals of molecules or rare-gas atoms, HSE06's gap was 2 to 4.6 eV narrower than our G₀W₀'s and 3.8 narrower than one measured band gap, though 0.3 above one edge of absorption."}, "values": {"band_gap_eV": 6.19, "gap_type": "direct", "valence_top_at": "Γ", "conduction_bottom_at": "Γ", "least_direct_gap_eV": 6.19, "band_gap_with_spin_orbit_eV": 6.19}, "structure": {"cell": {"a": 4.928, "b": 3.247, "c": 6.503}, "sites": [["F", "8f", 0, 0.0958, 0.0965]], "relaxed_in": "r²SCAN+rVV10", "starting_structure": "a calculated one from the Materials Project"}, "ground_state": {"method": "r²SCAN+rVV10", "program": "dft", "energy_above_hull_meV_per_atom": 0, "band_gap_eV": 3.81, "magnetic_order": "none"}, "notes_on_the_results": {"notes": ["Spin–orbit coupling doesn't change the gap in r²SCAN on this structure, and so is taken not to change HSE06's.", "The remaining notes are on the crystal's structure and ground state.", "The crystal's relaxation began in space group C2/c with 4 atoms in the primitive cell, and ended within 0.03 Å of the higher symmetry of space group Cmce."]}, "run_times": {"this_property": ["HSE06 single point with band energies (4 atoms, 147 k-points, bands at 5 k-points): 4 s on 16 vCPUs (AMD EPYC).", "r²SCAN single point, 2 runs (4 atoms): 5 s (192 k-points) and 7 s (768 k-points) on 4 vCPUs.", "r²SCAN single point with band energies, 2 runs (4 atoms, 192 k-points): 4 s (bands at 5 k-points) and 6 s (bands at 287 k-points) on 4 vCPUs (Intel Xeon).", "r²SCAN+SOC single point with band energies (4 atoms, 192 k-points, with a search for the band edges over many further k-points): 5 s on 4 vCPUs (Intel Xeon).", "Together these used 2.9 vCPU-minutes.", "Of these, the runs added for a study of the band edges with spin–orbit coupling (methods run: r²SCAN, r²SCAN+SOC) used 1.8 vCPU-minutes.", "A calculation may also rest on runs that weren't added for it."]}}